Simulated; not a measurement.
{"formula": "C14H24N6O12S2Zn", "space_group": "P-1", "property": "refractive index and optical absorption", "method": {"name": "r²SCAN+rVV10 by independent particles, moved to HSE06's gap, without excitons, local fields, phonons or spin–orbit coupling", "program": "dft", "known_error": "In our tests on three crystals of molecules or rare-gas atoms the refractive index was 6 to 9% too high, partly because their relaxed cells are denser than the measured ones."}, "notes": ["Local fields, which are strong in a molecule or a molecular ion, would lower the index most along its bonds, and can halve the birefringence, though they hardly changed a carbonate's.", "The onsets rest on HSE06's gap, which is too narrow in such crystals, and leave out excitons, which lower a real edge and so take back much of that error, or reverse it. In our two tests, that gap lay 0.3 and 0.4 eV above the measured edge of absorption.", "Coordinates of k are in the reciprocal axes of the conventional cell.", "The remaining notes are on the crystal's structure and ground state.", "In a crystal of molecules, the gap in r²SCAN+rVV10 was typically 35 to 45% narrower than by G₀W₀ in our tests."], "values": {"refractive_index_at_long_wavelengths": 1.78, "electronic_permittivity": 3.18, "refractive_index_at_589_nm": 1.86, "refractive_index_at_589_nm_by_polarisation": {"at 51° from a": 1.57, "at 39° from a": 1.85, "at 35° from b": 2.11}, "birefringence_at_long_wavelengths": 0.407, "birefringence_at_589_nm": 0.534, "abbe_number": 10, "onset_of_direct_absorption_at_1_per_μm_eV": 3.22, "onset_above_band_gap_eV": 0.1, "onset_of_direct_absorption_at_10_per_μm_eV": 3.26, "direct_absorption_at_589_nm_per_μm": 0, "efficiency_of_an_ideal_solar_cell_0.5_μm_thick_by_direct_absorption_percent": 1.9}, "structure": {"cell": {"a": 5.14, "b": 8.904, "c": 11.667, "alpha": 99.71, "beta": 92.6, "gamma": 101.51}, "sites": [["N", "2i", 0.2314, 0.8631, 0.4515], ["N", "2i", 0.3262, 0.3928, 0.6424], ["N", "2i", 0.4391, 0.9504, 0.2973], ["H", "2i", 0.0629, 0.4282, 0.3272], ["H", "2i", 0.0771, 0.7735, 0.7094], ["H", "2i", 0.1018, 0.6539, 0.8175], ["H", "2i", 0.0926, 0.8768, 0.5118], ["H", "2i", 0.1208, 0.7815, 0.0821], ["H", "2i", 0.1761, 0.3947, 0.695], ["H", "2i", 0.2196, 0.3805, 0.0376], ["H", "2i", 0.3696, 0.5386, 0.1533], ["H", "2i", 0.393, 0.8627, 0.0389], ["H", "2i", 0.3449, 0.4566, 0.5779], ["H", "2i", 0.443, 0.0167, 0.2335], ["H", "2i", 0.428, 0.5788, 0.9246], ["Zn", "1a", 0, 0, 0], ["C", "2i", 0.018, 0.3278, 0.2561], ["C", "2i", 0.241, 0.1705, 0.8105], ["C", "2i", 0.2649, 0.9704, 0.3783], ["C", "2i", 0.3518, 0.738, 0.4466], ["C", "2i", 0.3773, 0.422, 0.1082], ["C", "2i", 0.4196, 0.1681, 0.7151], ["C", "2i", 0.4509, 0.273, 0.64], ["O", "2i", 0.0834, 0.263, 0.8176], ["O", "2i", 0.1427, 0.0781, 0.3883], ["O", "2i", 0.205, 0.8191, 0.0139], ["O", "2i", 0.2635, 0.0778, 0.8812], ["O", "2i", 0.2772, 0.1285, 0.1347], ["O", "2i", 0.2958, 0.6416, 0.5103], ["S", "2i", 0.3303, 0.2912, 0.2102]], "relaxed_in": "r²SCAN+rVV10", "starting_structure": "a measured one from the Crystallography Open Database"}, "ground_state": {"method": "r²SCAN+rVV10", "program": "dft", "energy_above_hull_meV_per_atom": 158, "magnetic_order": "none"}, "notes_on_the_results": {"notes": ["Every transition is moved up by 0.78 eV, which makes the least direct gap 3.22 eV, as in HSE06. The band gap in HSE06 is 3.12 eV, and without phonons nothing is absorbed between the two.", "The transition across r²SCAN+rVV10's least direct gap, at the zone-boundary point k = (0, 0.5, −0.5), is forbidden or nearly so: its Kane energy 2|p|²/m is under 0.01 eV. The first transition at that point whose mean Kane energy is 1 eV or more lies 0.12 eV higher. But absorption is strong just above that gap, so the transition across the least direct gap doesn't describe the edge.", "Some polarisation reaches 1 per μm at 3.22 eV, and at 3.40 eV all of them do, a spread of 0.18 eV. The first polarisation lies at 38° from b and the last at 45° from a, 86° apart.", "Up to 10 eV, the mean ε₂, smoothed by 0.1 eV, has 5 peaks, of which the lowest in energy and the most prominent are 4.4 at 3.4 eV, 2.5 at 5.2 eV, 3.6 at 7.5 eV and 2.1 at 8.7 eV.", "Sunlight (AM1.5G) offers 1.3 mA/cm² above the band gap of 3.12 eV, of which a film 500 nm thick on a mirror, with no reflection at its front, absorbs 0.7 by direct transitions. With only the radiative loss of a perfect absorber with that gap, a film's efficiency would be 1.9%.", "The remaining notes are on the crystal's structure and ground state.", "Its volume ends 6% smaller than in the measured structure from which it began. The calculation leaves out thermal and zero-point expansion."]}, "run_times": {"this_property": ["HSE06 single point with band energies (59 atoms, 20 k-points, bands at 6 k-points): 38 s on 32 vCPUs (Intel Xeon).", "r²SCAN+rVV10 single point with independent-particle optics (59 atoms, 36 k-points, 18-point k-mesh for the optics, 235 bands, k·p interpolation between the k-points): 73 s on 16 vCPUs (Intel Xeon).", "r²SCAN+rVV10 single point with independent-particle optics (59 atoms, 36 k-points, 1 k-point for the optics, 75 empty bands): 41 s on 16 vCPUs (Intel Xeon).", "Together these used 51 vCPU-minutes."]}}